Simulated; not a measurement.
{"formula": "Mg2Ag3", "space_group": "I4/mmm", "property": "Bader charges", "method": {"name": "r²SCAN, with Bader's analysis of the density", "program": "our DFT code", "known_error": "In our tests on over 100 crystals, our DFT code's and VASP's mean charges of an element differed by 0.01 e in the median, and by about 0.3 e at most, in perchlorates, where our DFT code's match a calculation with all the electrons."}, "notes": ["Sites are numbered by element in the order of the structure's list, and are given only where an element's atoms differ by 0.05 e or more.", "A Bader charge is not an oxidation state: in a salt it's usually smaller, and in an alloy it also counts how the atoms share the space.", "Our own script averages the atoms' charges, and gives any maximum of the density on a bond between two like atoms of a non-metal or metalloid to those atoms.", "Electrons between the atoms, as in an electride, count as an atom's unless the density has a maximum there."], "values": {"mean_charges_e": {"Mg": 1.56, "Ag": -1.04}, "charges_of_unlike_sites_e": {"Ag1": -1.51, "Ag2": -0.8}, "mean_basin_volumes_Å3": {"Mg": 6.2, "Ag": 25.5}}, "structure": {"cell": {"a": 3.367, "c": 15.712}, "sites": [["Mg", "4e", 0, 0, 0.3972], ["Ag", "2a", 0, 0, 0], ["Ag", "4e", 0, 0, 0.1999]], "relaxed_in": "r²SCAN", "starting_structure": "a calculated one from the Alexandria database"}, "ground_state": {"method": "r²SCAN", "program": "our DFT code", "energy_above_hull_meV_per_atom": 11, "magnetic_order": "none"}, "run_times": {"this_property": ["Our DFT code, r²SCAN single point with Bader charges (5 atoms, 1,125 k-points): 14 s on 4 vCPUs (AMD EPYC)."]}}